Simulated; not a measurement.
{"formula": "Rb2LiNbS4", "space_group": "P-1", "property": "surface energy and band edges", "of": {"face": "(0 1 0)", "termination": "Li, with S at 0.79 Å beneath it as cut"}, "method": {"name": "r²SCAN+rVV10 on a slab", "program": "dft"}, "notes": ["The cut breaks 9.7 Rb–S (3.29 to 3.44 Å) and 4.8 Li–S (2.52 to 2.58 Å) bonds per nm², for the two new faces together.", "The slab is bare and stoichiometric. A learned potential (PET-OMat) chose its cut and starting positions, from which r²SCAN+rVV10 relaxed it, with its middle held.", "The remaining notes are on the crystal's structure and ground state.", "The gap in r²SCAN+rVV10 is typically 20 to 30% too narrow, by our tests."], "caution": "Some of these results are doubtful; see the notes after them.", "structure": {"cell": {"a": 7.022, "b": 11.386, "c": 11.812, "alpha": 71.78, "beta": 87.56, "gamma": 83.17}, "sites": [["Rb", "2i", 0.1748, 0.0967, 0.2535], ["Rb", "2i", 0.2357, 0.6284, 0.7212], ["Rb", "2i", 0.2516, 0.651, 0.3473], ["Rb", "2i", 0.2515, 0.1559, 0.8563], ["Li", "2i", 0.2784, 0.4779, 0.0702], ["Li", "2i", 0.3285, 0.9896, 0.5863], ["Nb", "2i", 0.2761, 0.2745, 0.4864], ["Nb", "2i", 0.2856, 0.7702, 0.9871], ["S", "2i", 0.0308, 0.6628, 0.992], ["S", "2i", 0.0453, 0.1438, 0.5354], ["S", "2i", 0.2313, 0.8984, 0.1008], ["S", "2i", 0.2471, 0.4045, 0.5986], ["S", "2i", 0.2592, 0.379, 0.288], ["S", "2i", 0.3402, 0.8828, 0.7948], ["S", "2i", 0.4409, 0.8527, 0.4672], ["S", "2i", 0.4644, 0.3765, 0.9335]], "relaxed_in": "r²SCAN+rVV10", "starting_structure": "a measured one from the Crystallography Open Database", "slab": {"atoms": 64, "thickness_A": 21.5, "surface_cell": {"a": 7.02, "b": 11.81, "gamma": 92.4}}}, "values": {"surface_energy_J_per_m2": null, "ionisation_energy_eV": null, "electron_affinity_eV": null}, "ground_state": {"method": "r²SCAN+rVV10", "program": "dft", "energy_above_hull_meV_per_atom": 0, "magnetic_order": "none"}, "notes_on_the_results": {"notes": ["More than 3.5 Å below the face, neighbouring atoms move 0.5 Å against each other as the slab relaxes, so it may no longer be a piece of this crystal. So its figures are unreliable, and none is given as a value."], "on_the_method": {"known_error": "None applies, since it gives no value."}}, "run_times": {"this_property": ["The learned potential PET-OMat, first guess at the structure, which DFT may not use (32 atoms): 18 s on 4 vCPUs (AMD EPYC).", "The learned potential PET-OMat, screening and relaxations of candidate slabs, 3 runs (at most 128 atoms): from 81 s (1 face) to 18 min (19 faces) on 16 vCPUs, summing to 21 min.", "r²SCAN+rVV10 relaxation in a fixed cell, 7 runs (cell with vacuum): from 20 s (32 atoms, 6 k-points, 5 steps) to 1.8 min (64 atoms, 6 k-points, 7 steps) on 16 vCPUs (Intel Xeon), summing to 6.4 min.", "r²SCAN+rVV10 single point, 16 runs: from 12 s (32 atoms, 6 k-points, cell with vacuum) to 8.8 min (128 atoms, 20 k-points, cell with vacuum) on 16 vCPUs (Intel Xeon), summing to 19 min.", "r²SCAN+rVV10 single point with band energies, 5 runs: from 12 s (32 atoms, 12 k-points, bands at 1 k-point) to 1.9 min (64 atoms, 6 k-points, bands at 17 k-points, cell with vacuum) on 16 vCPUs (Intel Xeon), summing to 5.3 min.", "HSE06 single point (32 atoms, 8 k-points): 26 s on 32 vCPUs (Intel Xeon).", "HSE06 single point (32 atoms, 4 k-points, cell with vacuum): 53 s on 16 vCPUs (Intel Xeon).", "Together these used 14 vCPU-hours.", "These runs were for 5 cuts of its faces together."]}}